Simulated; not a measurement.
{"formula": "C36H34N2NiO6", "space_group": "P-1", "property": "refractive index and optical absorption", "method": {"name": "r²SCAN+rVV10 by independent particles, moved to HSE06's gap, without excitons, local fields, phonons or spin–orbit coupling", "program": "dft", "known_error": "We have no test on magnets, and in our tests on 54 other crystals with direct gaps over 1.2 eV, it missed the refractive index measured below the gap by 3% on average."}, "notes": ["In a magnet one shift for all transitions is crude, and those within an ion's own shell, which colour many such crystals, are missing. Local fields would lower the index and the absorption most for light polarised perpendicular to its chains.", "The onsets share the error of HSE06's gap. In our tests on 44 magnetic insulators of 3d metals, HSE06 missed the measured gap, mostly an edge of absorption, by 0.7 eV on average, and was usually too wide.", "Coordinates of k are in the reciprocal axes of the conventional cell.", "The remaining notes are on the crystal's structure and ground state.", "Without a U, the gap in r²SCAN+rVV10 of a compound with moments on an open d shell can be several times too narrow.", "r²SCAN+rVV10 can choose the wrong magnetic order, or give one to a crystal that really has none."], "caution": "Some of these results are doubtful; see the notes after them.", "values": {"refractive_index_at_long_wavelengths": 1.83, "electronic_permittivity": 3.36, "refractive_index_at_589_nm": 1.95, "refractive_index_at_589_nm_by_polarisation": {"at 26° from b": 1.67, "at 53° from c": 1.94, "at 38° from c": 2.21}, "birefringence_at_long_wavelengths": 0.34, "birefringence_at_589_nm": 0.538, "abbe_number": 6.1, "onset_of_direct_absorption_at_1_per_μm_eV": 2.95, "onset_above_band_gap_eV": 0.29, "onset_of_direct_absorption_at_10_per_μm_eV": 3.0, "direct_absorption_at_589_nm_per_μm": 0, "efficiency_of_an_ideal_solar_cell_0.5_μm_thick_by_direct_absorption_percent": 4.1}, "structure": {"cell": {"a": 6.087, "b": 7.267, "c": 17.142, "alpha": 98.08, "beta": 96.13, "gamma": 95.54}, "sites": [["N", "2i", 0.3899, 0.3959, 0.9136], ["H", "2i", 0.0294, 0.9046, 0.2555], ["H", "2i", 0.023, 0.7043, 0.5196], ["H", "2i", 0.0323, 0.3516, 0.2348], ["H", "2i", 0.1448, 0.5638, 0.9467], ["H", "2i", 0.2006, 0.5584, 0.8469], ["H", "2i", 0.1867, 0.7262, 0.679], ["H", "2i", 0.2293, 0.5428, 0.3583], ["H", "2i", 0.2788, 0.317, 0.7201], ["H", "2i", 0.2819, 0.4866, 0.0854], ["H", "2i", 0.3359, 0.0281, 0.3629], ["H", "2i", 0.3269, 0.9274, 0.4959], ["H", "2i", 0.3253, 0.7349, 0.1047], ["H", "2i", 0.3245, 0.3332, 0.4634], ["H", "2i", 0.393, 0.6863, 0.9244], ["H", "2i", 0.395, 0.1307, 0.9402], ["H", "2i", 0.3819, 0.9116, 0.8037], ["H", "2i", 0.4124, 0.6003, 0.1794], ["Ni", "1a", 0, 0, 0], ["C", "2i", 0.028, 0.8612, 0.3136], ["C", "2i", 0.0213, 0.7497, 0.462], ["C", "2i", 0.1453, 0.2644, 0.6728], ["C", "2i", 0.1532, 0.3219, 0.5981], ["C", "2i", 0.1931, 0.1159, 0.1302], ["C", "2i", 0.1995, 0.9316, 0.374], ["C", "2i", 0.1946, 0.8748, 0.4482], ["C", "2i", 0.2022, 0.3338, 0.2551], ["C", "2i", 0.2749, 0.5604, 0.9079], ["C", "2i", 0.2955, 0.2487, 0.9402], ["C", "2i", 0.3112, 0.2083, 0.2081], ["C", "2i", 0.3124, 0.4405, 0.3238], ["C", "2i", 0.3425, 0.4487, 0.5835], ["C", "2i", 0.3581, 0.7087, 0.698], ["C", "2i", 0.395, 0.6073, 0.1158], ["C", "2i", 0.4111, 0.44, 0.5102], ["C", "2i", 0.4644, 0.5767, 0.6526], ["C", "2i", 0.4685, 0.8151, 0.7673], ["O", "2i", 0.0117, 0.8683, 0.8861], ["O", "2i", 0.1082, 0.2434, 0.9643], ["O", "2i", 0.2968, 0.0293, 0.0788]], "relaxed_in": "r²SCAN+rVV10", "starting_structure": "a measured one from the Crystallography Open Database"}, "ground_state": {"method": "r²SCAN+rVV10", "program": "dft", "energy_above_hull_meV_per_atom": 165, "magnetic_order": "ferromagnetic", "kind_of_order_is_decided_in_this_method": false}, "notes_on_the_results": {"notes": ["Every transition is moved up by 0.75 eV, which makes the least direct gap 2.85 eV, as in HSE06. The band gap in HSE06 is 2.66 eV, and without phonons nothing is absorbed between the two.", "The transition across r²SCAN+rVV10's least direct gap, at the zone-boundary point k = (0.5, −0.5, 0), is weak: its Kane energy 2|p|²/m is 0.07 eV, as a mean over polarisations. The first transition at that point whose mean Kane energy is 1 eV or more lies 0.14 eV higher.", "Some polarisation reaches 1 per μm at 2.94 eV, but from 3.48 to 3.64 eV none does, and only at 4.31 eV do they all. The first polarisation lies at 24° from c and the last at 44° from b, 72° apart. In between, the strongest absorption falls back to 0.01 per μm, at 3.56 eV.", "Up to 10 eV, the mean ε₂, smoothed by 0.1 eV, has peaks of 5.3 at 3.1 eV, 1.7 at 3.9 eV, 3.9 at 6.2 eV and 0.90 at 8.2 eV.", "Sunlight (AM1.5G) offers 4.4 mA/cm² above the band gap of 2.66 eV, of which a film 500 nm thick on a mirror, with no reflection at its front, absorbs 1.9 by direct transitions. With only the radiative loss of a perfect absorber with that gap, a film's efficiency would be 4.1%.", "A weaker band lies below the main absorption, and the onset at 1 per μm may be either's.", "The remaining notes are on the crystal's structure and ground state.", "The magnetic order is undecided, since the lowest states are too close to rank with confidence."]}, "run_times": {"this_property": ["HSE06 single point with band energies (79 atoms, 12 k-points, bands at 7 k-points, spin-polarised): 75 s on 32 vCPUs (AMD EPYC).", "r²SCAN+rVV10 single point with independent-particle optics (79 atoms, 60 k-points, 30-point k-mesh for the optics, 311 bands, k·p interpolation between the k-points, spin-polarised): 2.7 min on 16 vCPUs (AMD EPYC).", "r²SCAN+rVV10 single point with independent-particle optics (79 atoms, 60 k-points, 1 k-point for the optics, 106 empty bands, spin-polarised): 2.8 min on 16 vCPUs (AMD EPYC).", "Together these used 2.1 vCPU-hours."]}}